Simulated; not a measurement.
{"material": "AuSn", "space_group": "P6_3/mmc (194)", "method": "Plane-wave PAW DFT in our DFT code, on a perfect, fully ordered crystal, which may really be disordered, or stable only at another pressure or temperature. The main method, r²SCAN, relaxed it at 0 K within its space group, and searched its primitive cell for a lower electronic or magnetic state. Its Fermi surface is in r²SCAN, PBEsol, LAK (the meta-GGA of Lebeda, Aschebrock and Kümmel), HSE06 and r²SCAN with spin–orbit coupling, all from that structure and any moments, with no further search. Spin–orbit coupling is left out unless it's named. The interpolated bands were cut into sheets at a row of energies, for a thermal mean at 295 K, and Chambers's formula was summed over the electrons' semiclassical orbits on them, without magnetic breakdown. Except in any section on phonons, the scattering isn't calculated. Every state is assumed to have either the same mean free path λ or the same relaxation time, whose size then cancels from the weak-field Hall coefficient. In r²SCAN with spin–orbit coupling the sheets are the program's coarser ones, since the run with the usual ones failed. The Hall tensors for assumed scattering in r²SCAN with spin–orbit coupling, at 295 K, and any bands' parts of them, come instead from further runs, in which our own code summed the weak-field limit of Chambers's formula over the sheets' triangles, with no orbits. Those sheets were cut at the usual accuracy, though in r²SCAN with spin–orbit coupling without the program's optional refinement.", "definitions": "The Hall tensor R is that of E = (R B) × J, and is negative for electrons. Its mean is a third of its trace. The Hall density is 1/|eR|, from that mean, and counts the carriers only for a single round pocket. ρλ is the resistivity times an equal path, and its mean is that of the mean conductivity. The Hall mobility is the size of the mean R over the mean resistivity, so in an anisotropic metal it mixes directions. It's left out where the anisotropy is extreme, or puts it above the mobility for every choice of axes. The ballistic conductance is per area of the named plane. x lies along a, y in the plane of a and b, and z at right angles to both.", "tests": "Our tests, as shares of a Hall tensor's largest component (or of 0.5e-10 m³/C, if that is more), for assumed scattering: in the main method, finer meshes and sheets moved about 4,000 metals' tensors at 0 K by a median 0.3%, about one in 100 by over 10%, and the worst by 56%. Our own sum over the triangles stands in for the orbits where the usual sheets failed, where ρλ differs over tenfold between directions, or where the tensors at 0 and 295 K lie very far apart. In PBEsol, VASP with BoltzTraP2 repeated 131 cells of up to 8 atoms within a median 2.5% for equal paths and 5% for equal times, though a tenth were over about 20% off, and the worst 73%. The finer settings moved the mean transverse magnetoresistance at 100 T nm by a median 0.3% of itself and up to 20%, where it's over 0.001%. HSE06's k-mesh is twice as coarse as the others', and neither it nor the phonons' meshes were tested.", "lab_check": "Our Hall coefficients missed their lab check, which was fixed beforehand for equal paths. In 15 nonmagnetic compounds at room temperature, two of them silicides and none an aluminide, the main method's differed from the measured ones by a median 59%, with one sign wrong, and 5 of 14 elements' signs were wrong too. For equal times the compounds' differed by 57%, with no sign wrong. With the phonons' own scattering they differed by 39%, with no sign wrong, in the 14 that gave a value. Most of the measurements are of films or were read off figures, and three doubtful ones were left out. Other studies of three of our worst misses, which we looked for only afterwards, differ from those used by up to tenfold and lie nearer to ours, so these figures may overstate our errors up to twofold.", "series": ["The Au–Sn system: Hall coefficients", "Crystals in P6_3/mmc with 2 Sn and 2 X in the primitive cell: Hall coefficients"], "with_the_phonons'_scattering": {"method": "The linearised Boltzmann equation was solved at 295 K, at each functional's own 0 K lattice and without spin–orbit coupling, with harmonic phonons and their couplings from density-functional perturbation theory. It leaves out thermal expansion, anharmonicity, defects and all other scattering. The mean free path is ρλ over the resistivity, averaged over three axes.", "by_method": {"r²SCAN": {"Hall_coefficient_1e-10_m3_C": {"field along a": -1.55, "field along c": -1.77, "mean": -1.62}, "resistivity_uohm_cm": {"along a": 10.7, "along c": 14.7, "mean": 11.7}, "mean_free_path_nm": 9.4, "Hall_mobility_cm2_V_s": 14.0, "cell_lengths_A": [4.354, 4.354, 5.606]}, "PBEsol": {"Hall_coefficient_1e-10_m3_C": {"field along a": -1.5, "field along c": -1.65, "mean": -1.55}, "resistivity_uohm_cm": {"along a": 9.65, "along c": 13.5, "mean": 10.7}, "mean_free_path_nm": 10.2, "Hall_mobility_cm2_V_s": 15.0, "cell_lengths_A": [4.333, 4.333, 5.552]}, "RPBE": {"Hall_coefficient_1e-10_m3_C": {"field along a": -1.45, "field along c": -1.56, "mean": -1.49}, "resistivity_uohm_cm": {"along a": 11.9, "along c": 17.1, "mean": 13.3}, "mean_free_path_nm": 8.62, "Hall_mobility_cm2_V_s": 11.0, "cell_lengths_A": [4.46, 4.46, 5.723]}}, "the_resistivity's_lab_check": "This method missed its lab check. At room temperature the main method differed from the measured phonon-limited resistivities of 10 compounds by a factor of 1.6 on average (7 too low). Studies of one compound can differ by 70%. It differed from 16 less certain values, most of which include defects' resistance, by a factor of 1.9 on average (15 too low)."}, "Hall_coefficient_at_295_K_for_assumed_scattering_1e-10_m3_C": {"r²SCAN": {"equal_mean_free_paths": {"field along a": -1.26, "field along c": -2.13, "mean": -1.55}, "equal_relaxation_times": {"field along a": -1.28, "field along c": -1.79, "mean": -1.45}}, "PBEsol": {"equal_mean_free_paths": {"field along a": -1.3, "field along c": -2.11, "mean": -1.57}, "equal_relaxation_times": {"field along a": -1.27, "field along c": -1.69, "mean": -1.41}}, "LAK": {"equal_mean_free_paths": {"field along a": -1.23, "field along c": -2.22, "mean": -1.56}, "equal_relaxation_times": {"field along a": -1.29, "field along c": -1.94, "mean": -1.51}}, "HSE06": {"equal_mean_free_paths": {"field along a": -1.2, "field along c": -2.02, "mean": -1.47}, "equal_relaxation_times": {"field along a": -1.3, "field along c": -1.79, "mean": -1.47}}, "r²SCAN with spin–orbit coupling": {"equal_mean_free_paths": {"field along a": -1.22, "field along c": -2.25, "mean": -1.56}, "equal_relaxation_times": {"field along a": -1.21, "field along c": -2.19, "mean": -1.53}}}, "its_mean_for_equal_paths": {"sign": "All 5 methods with a value have it negative, though they share that assumption.", "range_across_methods_1e-10_m3_C": 0.1, "as_percent_of_their_mean_size": 6.5}, "from_that_mean": {"r²SCAN": {"sign": "as of electrons", "Hall_density_1e22_per_cm3": 4.02, "Hall_density_per_atom": 0.926, "Hall_mobility_for_each_nm_of_path_cm2_V_s": 1.4}, "PBEsol": {"sign": "as of electrons", "Hall_density_1e22_per_cm3": 3.98, "Hall_density_per_atom": 0.915, "Hall_mobility_for_each_nm_of_path_cm2_V_s": 1.42}, "LAK": {"sign": "as of electrons", "Hall_density_1e22_per_cm3": 4.0, "Hall_density_per_atom": 0.919, "Hall_mobility_for_each_nm_of_path_cm2_V_s": 1.4}, "HSE06": {"sign": "as of electrons", "Hall_density_1e22_per_cm3": 4.24, "Hall_density_per_atom": 0.976, "Hall_mobility_for_each_nm_of_path_cm2_V_s": 1.34}, "r²SCAN with spin–orbit coupling": {"sign": "as of electrons", "Hall_density_1e22_per_cm3": 4.0, "Hall_density_per_atom": 0.921, "Hall_mobility_for_each_nm_of_path_cm2_V_s": 1.36}}, "by_band_in_r²SCAN_for_equal_paths": {"about": "The bands near the Fermi level, upwards in energy, but for those with next to no part. Two that a screw axis sticks together on a face of the zone count as one.", "bands": [{"percent_of_the_conductivity": 11.3, "part_of_the_mean_Hall_coefficient_1e-10_m3_C": 0.668}, {"percent_of_the_conductivity": 88.7, "part_of_the_mean_Hall_coefficient_1e-10_m3_C": -2.22}]}, "magnetoresistance": {"about": "The rise of the resistivity in a field, in % and to no finer than 0.001, for equal paths. It depends only on the field times the path. A mean is over fields and currents along x, y and z. These values have no lab check.", "transverse_mean": {"r²SCAN": {"100 T nm": 0.8, "1000 T nm": 29.0}, "PBEsol": {"100 T nm": 0.8, "1000 T nm": 28.0}, "LAK": {"100 T nm": 0.81, "1000 T nm": 30.0}, "HSE06": {"100 T nm": 0.79, "1000 T nm": 29.0}, "r²SCAN with spin–orbit coupling": {"100 T nm": 1.1, "1000 T nm": 36.0}}, "longitudinal_mean": {"r²SCAN": {"100 T nm": 0.4, "1000 T nm": 13.0}, "PBEsol": {"100 T nm": 0.39, "1000 T nm": 13.0}, "LAK": {"100 T nm": 0.41, "1000 T nm": 14.0}, "HSE06": {"100 T nm": 0.4, "1000 T nm": 13.0}, "r²SCAN with spin–orbit coupling": {"100 T nm": 0.38, "1000 T nm": 13.0}}, "in_r²SCAN_at_100_T_nm": {"field along x": {"current along x": 0.38, "current along y": 0.76, "current along z": 0.91}, "field along y": {"current along x": 0.76, "current along y": 0.39, "current along z": 0.9}, "field along z": {"current along x": 0.74, "current along y": 0.74, "current along z": 0.42}}}, "Fermi_surface": {"r²SCAN": {"rho_lambda_1e-16_ohm_m2": {"along a": 10.6, "along c": 12.3, "mean": 11.1}, "mean_speed_1e5_m_s": 12.6, "ballistic_conductance_1e15_S_m2": {"(0001)": 0.678, "(10-10)": 0.698, "(11-20)": 0.711, "(10-11)": 0.671}}, "PBEsol": {"rho_lambda_1e-16_ohm_m2": {"along a": 10.5, "along c": 12.4, "mean": 11.1}, "mean_speed_1e5_m_s": 12.0, "ballistic_conductance_1e15_S_m2": {"(0001)": 0.674, "(10-10)": 0.703, "(11-20)": 0.716, "(10-11)": 0.674}}, "LAK": {"rho_lambda_1e-16_ohm_m2": {"along a": 10.8, "along c": 12.1, "mean": 11.2}, "mean_speed_1e5_m_s": 12.6, "ballistic_conductance_1e15_S_m2": {"(0001)": 0.683, "(10-10)": 0.689, "(11-20)": 0.7, "(10-11)": 0.665}}, "HSE06": {"rho_lambda_1e-16_ohm_m2": {"along a": 10.4, "along c": 12.3, "mean": 11.0}, "mean_speed_1e5_m_s": 13.8, "ballistic_conductance_1e15_S_m2": {"(0001)": 0.678, "(10-10)": 0.706, "(11-20)": 0.72, "(10-11)": 0.679}}, "r²SCAN with spin–orbit coupling": {"rho_lambda_1e-16_ohm_m2": {"along a": 10.8, "along c": 13.2, "mean": 11.5}, "mean_speed_1e5_m_s": 11.9, "ballistic_conductance_1e15_S_m2": {"(0001)": 0.637, "(10-10)": 0.681, "(11-20)": 0.693, "(10-11)": 0.651}}}, "at_0_K": {"Hall_coefficient_1e-10_m3_C": {"r²SCAN": {"equal_mean_free_paths": {"field along a": -1.26, "field along c": -2.13, "mean": -1.55}, "equal_relaxation_times": {"field along a": -1.28, "field along c": -1.79, "mean": -1.45}}}, "largest_change_of_a_component_with_finer_meshes_and_sheets_in_r²SCAN": {"equal_mean_free_paths": {"1e-10_m3_C": 0.001, "percent_of_the_largest_component": 0.1}, "equal_relaxation_times": {"1e-10_m3_C": 0.002, "percent_of_the_largest_component": 0.1}}}, "second_code": {"method": "VASP 6.6.1's PBEsol bands on the same structure, interpolated by BoltzTraP2 and summed at 295 K by our own code. That interpolation converges slowly where bands cross, so its values on a coarser mesh are given too.", "Hall_coefficient_1e-10_m3_C_from_3689_distinct_k_points": {"equal_mean_free_paths": {"field along a": -1.59, "field along c": -2.08, "mean": -1.76}, "equal_relaxation_times": {"field along a": -1.38, "field along c": -1.71, "mean": -1.49}}, "Hall_coefficient_1e-10_m3_C_from_1651_distinct_k_points": {"equal_mean_free_paths": {"field along a": -1.29, "field along c": -2.11, "mean": -1.56}, "equal_relaxation_times": {"field along a": -1.19, "field along c": -1.71, "mean": -1.37}}, "largest_difference_from_dft's_PBEsol_as_percent_of_its_largest_component": {"equal_mean_free_paths": 14.0, "equal_relaxation_times": 7.0}}, "copper_calculated_likewise": {"Hall_coefficient_at_295_K_1e-10_m3_C": {"with_the_phonons'_scattering": {"r²SCAN": -0.399, "PBEsol": -0.389, "RPBE": -0.477}, "equal_mean_free_paths": {"r²SCAN": -0.357, "PBEsol": -0.358, "LAK": -0.35, "HSE06": -0.375}, "equal_relaxation_times": {"r²SCAN": -0.452, "PBEsol": -0.453, "LAK": -0.444, "HSE06": -0.472}}, "transverse_magnetoresistance_at_100_T_nm_percent": {"r²SCAN": 0.027, "PBEsol": 0.027, "LAK": 0.027, "HSE06": 0.028}}, "structure_in_r²SCAN": {"conventional_cell": {"lengths_A": [4.3543, 4.3543, 5.6061], "angles_deg": [90.0, 90.0, 120.0]}, "primitive_vectors_A": [[4.3543, 0.0, 0.0], [-2.1772, 3.7709, 0.0], [0.0, 0.0, 5.6061]], "fractional_sites": [["Au", 0.0, 0.0, 0.0], ["Au", 0.0, 0.0, 0.5], ["Sn", 0.3333, 0.6667, 0.25], ["Sn", 0.6667, 0.3333, 0.75]]}, "run_times": ["r²SCAN relaxation of the crystal, with a search for lower electronic states, in our DFT code (4 atoms): 46 s on 32 vCPUs (Intel Xeon).", "r²SCAN Fermi sheets at 295 K, with their orbits in a magnetic field, in our DFT code (4 atoms): 281 s on 16 vCPUs (Intel Xeon).", "r²SCAN Fermi sheets at 0 K, with their orbits in a magnetic field, in our DFT code, 2 runs (4 atoms): 14 to 66 s each on 16 vCPUs (AMD EPYC, AMD EPYC 9755).", "PBEsol Fermi sheets at 295 K, with their orbits in a magnetic field, in our DFT code (4 atoms): 82 s on 16 vCPUs (AMD EPYC).", "LAK Fermi sheets at 295 K, with their orbits in a magnetic field, in our DFT code (4 atoms): 77 s on 16 vCPUs (AMD EPYC 9R45).", "HSE06 Fermi sheets at 295 K, with their orbits in a magnetic field, in our DFT code (4 atoms): 107 s on 16 vCPUs (AMD EPYC).", "r²SCAN with spin–orbit coupling Fermi sheets at 295 K, with their orbits in a magnetic field, in our DFT code, in which at least one calculation stopped for want of memory: 161 s on 16 vCPUs (Intel Xeon).", "r²SCAN with spin–orbit coupling Fermi sheets at 295 K, with their orbits in a magnetic field, in our DFT code (4 atoms): 95 s on 16 vCPUs (Intel Xeon).", "r²SCAN phonons and their Hall coefficient, in our DFT code (4 atoms): 367 s on 32 vCPUs (AMD EPYC).", "PBEsol relaxation of the crystal, with a search for lower electronic states, in our DFT code (4 atoms): 51 s on 32 vCPUs (Intel Xeon).", "PBEsol phonons and their Hall coefficient, in our DFT code (4 atoms): 350 s on 32 vCPUs (Intel Xeon).", "RPBE relaxation of the crystal, with a search for lower electronic states, in our DFT code (4 atoms): 55 s on 32 vCPUs (Intel Xeon).", "RPBE phonons and their Hall coefficient, in our DFT code (4 atoms): 913 s on 32 vCPUs (AMD EPYC).", "r²SCAN with spin–orbit coupling Fermi sheets at 295 K, for the sum over their triangles, in our DFT code (4 atoms): 135 s on 16 vCPUs (Intel Xeon)."]}